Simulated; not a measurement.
{"formula": "ScPdGa", "space_group": "Pnma", "property": "plasma frequency and Fermi velocity", "method": {"name": "r²SCAN", "program": "The DFT code and BoltzTraP2 26.3.1", "known_error": "In our tests on 28 metals, its plasma frequencies missed the measured ones by 13% in the median and were mostly too high, most of all in the magnets Fe and FeSn, at 1.7 and 2.6 times the measured."}, "notes": ["BoltzTraP2 interpolated the bands from 1144 irreducible k-points. The sums over the Fermi surface are at 300 K, without spin–orbit coupling. The plasma frequency is Drude's, unscreened. All electrons are taken to have one mean free path λ, which isn't calculated. Correlations that make electrons heavier are left out."], "caution": "The crystal's structure or ground state is in some doubt; see the notes after the results.", "structure": {"cell": {"a": 6.281, "b": 4.373, "c": 7.534}, "sites": [["Sc", "4c", -0.0087, 0.25, 0.2171], ["Pd", "4c", 0.2299, 0.25, 0.5877], ["Ga", "4c", 0.299, 0.25, 0.9189]], "relaxed_in": "r²SCAN", "starting_structure": "a calculated one from the Materials Project"}, "values": {"plasma_frequency_eV": 4.58, "rms_fermi_velocity_1e5_m_per_s": 5.5, "resistivity_times_mean_free_path_1e-16_ohm_m2": 13.4, "lowest_plasma_frequency_eV": 3.56, "highest_plasma_frequency_eV": 5.56, "resistivity_times_mean_free_path_along_best_axis_1e-16_ohm_m2": 9.46, "resistivity_times_mean_free_path_along_worst_axis_1e-16_ohm_m2": 21.7}, "ground_state": {"method": "r²SCAN", "program": "dft", "energy_above_hull_meV_per_atom": 0, "magnetic_order": "none"}, "notes_on_the_results": {"notes": ["The plasma frequency is 5.56 eV along a, 4.40 along b and 3.56 along c, with a root mean square of 4.58.", "The resistivity times λ is 9.46 × 10⁻¹⁶ Ω m² along a, 13.8 along b and 21.7 along c, with a harmonic mean of 13.4.", "The remaining notes are on the crystal's structure and ground state.", "Learned potentials relaxed some other structures of this formula and put them higher, and DFT didn't calculate them, so one may still be lower."]}, "run_times": {"this_property": ["r²SCAN single point with band energies, 7 runs (12 atoms, 210 k-points): from 9 s (bands at 75 k-points) to 42 s (bands at 1,144 k-points) on 16 vCPUs, summing to 2.8 min.", "BoltzTraP2, band interpolation and Boltzmann transport, 4 runs (12 atoms, 9 bands): from 6 s (440 irreducible k-points) to 21 s (1,144 irreducible k-points) on 4 vCPUs (Intel Xeon), summing to 43 s.", "Together these used 48 vCPU-minutes."]}}